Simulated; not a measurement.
{"formula": "Sr2Au2Al", "space_group": "C2/c", "property": "electric field gradients and quadrupole couplings", "method": {"name": "r²SCAN", "program": "dft", "known_error": "These runs use's own PAW data, which differ from the ground state's."}, "notes": ["The gradients are for atoms at rest. Vzz is the tensor's principal value of largest size. A coupling is the size of eQVzz/h, for the isotope's tabulated quadrupole moment Q (Stone, IAEA, INDC(NDS)-0833, 2021).", "Spin–orbit coupling is left out, which can move the gradients at and beside Au. In our tests it moved some heavy elements' by next to nothing, and Bi's in Bi₂Se₃ by over half."], "caution": "Some of these results are doubtful; see the notes after them.", "structure": {"cell": {"a": 10.838, "b": 6.166, "c": 8.095, "beta": 102.6}, "sites": [["Sr", "8f", 0.1525, 0.1266, 0.1519], ["Au", "8f", 0.1253, 0.3655, 0.5037], ["Al", "4e", 0, 0.6122, 0.25]], "relaxed_in": "r²SCAN", "starting_structure": "a calculated one from the Alexandria database"}, "values": {"sites": {"Sr": {"Vzz_1e21_V_per_m2": 5.05, "asymmetry": 0.77, "isotope": "87Sr", "quadrupole_coupling_size_MHz": 37.2, "highest_NQR_line_MHz": 5.9}, "Au": {"Vzz_1e21_V_per_m2": 26.0, "asymmetry": 0.19, "Vzz_axis": "at 86° to its shortest bond (to Al)", "isotope": "197Au", "quadrupole_coupling_size_MHz": 344, "highest_NQR_line_MHz": 173}, "Al": {"Vzz_1e21_V_per_m2": -0.91, "asymmetry": 0.15, "isotope": "27Al", "quadrupole_coupling_size_MHz": 3.23, "highest_NQR_line_MHz": 0.965}}}, "ground_state": {"method": "r²SCAN", "program": "dft", "energy_above_hull_meV_per_atom": 49, "magnetic_order": "none"}, "notes_on_the_results": {"notes": ["By Löwdin's projections in the DFT code, Au's d orbitals hold 9.65 electrons, and dxy + dx²−y² − (dxz + dyz)/2 − dz² is −0.02, with z along the axis of Vzz. These counts move charge from anions to cations, so they compare only between sites with like neighbours, and to about 0.03 electron. A positive imbalance makes Vzz more positive, but uneven p orbitals, which aren't counted, often outweigh it.", "The gradient at Au is less sure than the known error says. Those of linear gold(I) were 11 to 38% too small, and those of square-planar gold(III) up to 1.9 mm/s off, most of all where the measured one is near zero.", "At Sr and Al, a coarser mesh of k-points may change the gradient by up to a quarter, or by 0.04 × 10²¹ V/m² where it is small.", "The remaining notes are on the crystal's structure and ground state.", "Another structure of this formula, one from Alexandria in space group C2/m, lies 11 meV per atom below the crystal."]}, "run_times": {"this_property": ["r²SCAN single point with electric field gradients (10 atoms, 1,521 k-points): 41 s on 16 vCPUs (Intel Xeon).", "r²SCAN single point with electric field gradients on a coarser k-mesh as a check (10 atoms, 784 k-points): 1.9 min on 4 vCPUs (Intel Xeon).", "r²SCAN single point (10 atoms, 384 k-points): 19 s on 16 vCPUs (Intel Xeon).", "Together these used 23 vCPU-minutes."]}}